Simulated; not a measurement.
{"formula": "Li8Nb2O9", "space_group": "P-1", "property": "Bader charges", "method": {"name": "r²SCAN, with Bader's analysis of the density", "program": "our DFT code", "known_error": "In our tests on over 100 crystals, our DFT code's and VASP's mean charges of an element differed by 0.01 e in the median, and by about 0.3 e at most, in perchlorates, where our DFT code's match a calculation with all the electrons."}, "notes": ["Sites are numbered by element in the order of the structure's list, and are given only where an element's atoms differ by 0.05 e or more.", "A Bader charge is not an oxidation state: in a salt it's usually smaller, and in an alloy it also counts how the atoms share the space.", "Our own script averages the atoms' charges, and gives any maximum of the density on a bond between two like atoms of a non-metal or metalloid to those atoms.", "The remaining notes are on the crystal's structure and ground state.", "In a wide-gap oxide of Ti, V, Nb, Ta, Mo or W, the gap in r²SCAN is typically 0 to 15% below the measured edge of absorption, by our tests."], "structure": {"cell": {"a": 5.845, "b": 8.763, "c": 15.144, "alpha": 87.15, "beta": 79.16, "gamma": 70.65}, "sites": [["Li", "2i", 0.0216, 0.1257, 0.0429], ["Li", "2i", 0.0672, 0.6216, 0.462], ["Li", "2i", 0.0913, 0.8776, 0.7368], ["Li", "2i", 0.0957, 0.4083, 0.1429], ["Li", "2i", 0.1705, 0.6239, 0.2383], ["Li", "2i", 0.1751, 0.8702, 0.5372], ["Li", "2i", 0.2056, 0.3732, 0.9605], ["Li", "2i", 0.2445, 0.909, 0.3459], ["Li", "2i", 0.2856, 0.6274, 0.0498], ["Li", "2i", 0.2897, 0.3758, 0.7625], ["Li", "2i", 0.3297, 0.1289, 0.4456], ["Li", "2i", 0.3684, 0.8394, 0.1599], ["Li", "2i", 0.416, 0.3789, 0.5235], ["Li", "2i", 0.4395, 0.8771, 0.9781], ["Li", "2i", 0.4496, 0.1246, 0.261], ["Li", "2i", 0.4741, 0.6589, 0.6483], ["Nb", "2i", 0.0065, 0.3735, 0.3498], ["Nb", "2i", 0.1413, 0.1245, 0.8565], ["Nb", "2i", 0.2426, 0.1274, 0.6385], ["Nb", "2i", 0.3924, 0.6237, 0.8553], ["O", "2i", 0.0229, 0.3555, 0.8567], ["O", "2i", 0.0367, 0.1369, 0.5546], ["O", "2i", 0.0422, 0.8739, 0.2523], ["O", "2i", 0.1005, 0.6342, 0.9404], ["O", "2i", 0.1034, 0.3764, 0.6574], ["O", "2i", 0.1302, 0.1431, 0.3436], ["O", "2i", 0.1462, 0.8877, 0.0629], ["O", "2i", 0.193, 0.6235, 0.7494], ["O", "2i", 0.2053, 0.3842, 0.4365], ["O", "2i", 0.2638, 0.8731, 0.8429], ["O", "2i", 0.2775, 0.6142, 0.5593], ["O", "2i", 0.3094, 0.3725, 0.2471], ["O", "2i", 0.3401, 0.113, 0.9437], ["O", "2i", 0.359, 0.8961, 0.643], ["O", "2i", 0.4217, 0.364, 0.0563], ["O", "2i", 0.4238, 0.1251, 0.7506], ["O", "2i", 0.4747, 0.8575, 0.441], ["O", "2i", 0.4882, 0.6059, 0.1558]], "relaxed_in": "r²SCAN", "starting_structure": "a calculated one from the Materials Project"}, "values": {"mean_charges_e": {"Li": 0.9, "Nb": 2.82, "O": -1.42}, "charges_of_unlike_sites_e": {"O1": -1.41, "O2": -1.39, "O3": -1.46, "O4": -1.41, "O5": -1.44, "O6": -1.4, "O7": -1.42, "O8": -1.46, "O9": -1.44, "O10": -1.44, "O11": -1.42, "O12": -1.47, "O13": -1.4, "O14": -1.41, "O15": -1.4, "O16": -1.46, "O17": -1.39, "O18": -1.4}, "mean_basin_volumes_Å3": {"Li": 3.0, "Nb": 8.9, "O": 15.2}}, "ground_state": {"method": "r²SCAN", "program": "our DFT code", "energy_above_hull_meV_per_atom": 0, "magnetic_order": "none"}, "run_times": {"this_property": ["Our DFT code, r²SCAN single point with Bader charges (76 atoms, 72 k-points): 69 s on 16 vCPUs (AMD EPYC)."]}}